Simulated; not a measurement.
{"formula": "Pt2GaSn", "space_group": "P2_1/m", "property": "surface energy and work function", "of": {"face": "(0 1 1)", "termination": "Sn, with Pt at 0.24 Å beneath it as cut"}, "method": {"name": "r²SCAN on a slab", "program": "dft", "known_error": "In our r²SCAN tests, work functions were 0.2 eV too low on average and up to 0.7 (37 faces of 16 crystals), and five elements' mean surface energies within 21% of measurement; compounds' are untested."}, "notes": ["The surface stress is rough: in our test on one face of a metal, it went from 0.8 to 1.9 N/m with the mesh and the thickness.", "The cut breaks 11.6 Pt–Sn (2.75 to 2.76 Å), 8.7 Pt–Pt (2.76 to 3.20 Å) and 5.8 Pt–Ga (2.58 Å) bonds per nm², for the two new faces together.", "The slab is bare and stoichiometric. A learned potential (PET-OMat) chose its cut and starting positions, from which r²SCAN relaxed it. A reconstruction may have been missed, and no other thickness was tried.", "The values leave out spin–orbit coupling."], "values": {"surface_energy_J_per_m2": 1.35, "work_function_eV": 4.66, "tensile_surface_stress_averaged_over_directions_N_per_m": 2.3, "outer_atoms_move_out_from_slab_middle_A": {"Sn": 0.02}}, "structure": {"cell": {"a": 4.042, "b": 5.49, "c": 6.61, "beta": 96.42}, "sites": [["Pt", "4f", 0.2052, 0.0014, 0.2214], ["Ga", "2e", 0.6793, 0.25, 0.0928], ["Sn", "2e", 0.2605, 0.25, 0.5855]], "relaxed_in": "r²SCAN", "starting_structure": "a calculated one from the Alexandria database", "slab": {"atoms": 24, "thickness_A": 12.6, "surface_cell": {"a": 4.04, "b": 8.59, "gamma": 85.1}}}, "ground_state": {"method": "r²SCAN", "program": "dft", "energy_above_hull_meV_per_atom": 9, "magnetic_order": "none"}, "run_times": {"this_property": ["The learned potential PET-OMat, first guess at the structure, which DFT may not use (8 atoms): 21 s on 4 vCPUs (AMD EPYC).", "The learned potential PET-OMat, screening and relaxations of candidate slabs, 4 runs (at most 112 atoms): from 29 s (1 face) to 5.6 min (15 faces) on 16 vCPUs (AMD EPYC), summing to 8.0 min.", "r²SCAN relaxation in a fixed cell, 5 runs (cell with vacuum): from 15 s (16 atoms, 63 k-points, 6 steps) to 77 s (24 atoms, 42 k-points, 5 steps) on 16 vCPUs, summing to 3.3 min.", "r²SCAN single point, 8 runs: from 12 s (8 atoms, 1,400 k-points) to 57 s (24 atoms, 98 k-points, cell with vacuum) on 16 vCPUs, summing to 4.2 min.", "Together these used 4.1 vCPU-hours.", "These runs were for 5 cuts of its faces together."]}}